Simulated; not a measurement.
{"formula": "NiCu2Al6", "space_group": "Immm", "property": "electric field gradients and quadrupole couplings", "method": {"name": "r²SCAN", "program": "dft", "known_error": "In our tests on 74 crystals, 83 quadrupole couplings of various elements lay typically 10% from the measured ones, and within 25% four times in five, though small ones can be far off."}, "caution": "Some of these results are doubtful; see the notes after them.", "structure": {"cell": {"a": 4.034, "b": 5.711, "c": 12.096}, "sites": [["Ni", "2a", 0, 0, 0], ["Cu", "4i", 0, 0, 0.3332], ["Al", "4h", 0, 0.2584, 0.5], ["Al", "8l", 0, 0.246, 0.1632]], "relaxed_in": "r²SCAN", "starting_structure": "a calculated one from the Alexandria database"}, "values": {"sites": null}, "ground_state": {"method": "r²SCAN", "program": "dft", "energy_above_hull_meV_per_atom": 23, "magnetic_order": "none"}, "notes_on_the_results": {"notes": ["The gradients are for atoms at rest. Vzz is the tensor's principal value of largest size, in 10²¹ V/m², and η its asymmetry. C_Q is the size of eQVzz/h, for ⁶³Cu, which has spin 3/2 and Q = −220 mb (Stone, IAEA, INDC(NDS)-0833, 2021). A site's number counts its element's sites in the structure's order. None is given as a value, since a gradient at Cu didn't settle.", "The gradient at Cu didn't settle, since its Vzz of about −0.19 changes by 0.14 on a coarser mesh of k-points.", "Vzz at other sites: Ni +0.16 (with η = 0.97, so of unsure sign), Al1 −0.88 (with η = 0.85, so of unsure sign), Al2 −0.83. Vzz at Ni is unsure, since it changes much with the k-points.", "At another element's site that isn't called unsure, a coarser mesh of k-points may change the gradient by up to a quarter, or by 0.04 × 10²¹ V/m² where it is small."]}, "run_times": {"this_property": ["r²SCAN single point with electric field gradients, 2 runs (9 atoms): 11 s (1,536 k-points) and 20 s (3,000 k-points) on 16 vCPUs (AMD EPYC)."]}}